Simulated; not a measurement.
{"formula": "Rb2GeSe3", "space_group": "C2/m", "property": "band gap", "method": {"name": "HSE06, without phonons or spin–orbit coupling, but for the values that name the coupling", "program": "dft", "known_error": "In our tests on 150 semiconductors to which it gave 1 to 4 eV, HSE06 missed the measured gap by 0.3 eV on average, and was up to about 1 eV too narrow in ionic ones."}, "notes": ["Coordinates of k are in the reciprocal axes of the conventional cell."], "structure": {"cell": {"a": 13.769, "b": 7.11, "c": 9.937, "beta": 124.15}, "sites": [["Rb", "4i", 0.0867, 0, 0.368], ["Rb", "4i", 0.3062, 0, 0.1795], ["Ge", "4i", 0.3801, 0, 0.8129], ["Se", "4g", 0, 0.2483, 0], ["Se", "4i", 0.1986, 0, 0.7725], ["Se", "4i", 0.3898, 0, 0.5894]], "relaxed_in": "r²SCAN+rVV10", "starting_structure": "a calculated one from the Materials Project"}, "values": {"band_gap_eV": 2.45, "gap_type": "indirect", "valence_top_at": "Γ", "conduction_bottom_at": "zone-boundary point k = (1, 0, −0.5)", "least_direct_gap_eV": 2.56, "least_direct_gap_at": "zone-boundary point k = (1, 0, −0.5)", "band_gap_with_spin_orbit_eV": 2.44}, "ground_state": {"method": "r²SCAN+rVV10", "program": "dft", "energy_above_hull_meV_per_atom": 0, "band_gap_eV": 1.81, "magnetic_order": "none"}, "notes_on_the_results": {"notes": ["The gap with spin–orbit coupling is HSE06's, less the 0.01 eV that the coupling takes from the gap in r²SCAN on this structure."]}, "run_times": {"this_property": ["HSE06 single point with band energies (12 atoms, 30 k-points, bands at 4 k-points): 27 s on 16 vCPUs (AMD EPYC).", "r²SCAN single point, 2 runs (12 atoms): 10 s (30 k-points) and 24 s (108 k-points) on 4 vCPUs (AMD EPYC).", "r²SCAN single point with band energies (12 atoms, 30 k-points, bands at 73 k-points): 10 s on 16 vCPUs (AMD EPYC).", "r²SCAN single point with band energies, 2 runs (12 atoms, 30 k-points): 12 s (bands at 11 k-points) and 13 s (bands at 22 k-points) on 4 vCPUs (AMD EPYC).", "r²SCAN+SOC single point with band energies (12 atoms, 30 k-points, with a search for the band edges over many further k-points): 22 s on 16 vCPUs (AMD EPYC).", "Together these used 20 vCPU-minutes.", "Of these, the runs added for a study of the band edges with spin–orbit coupling (methods run: r²SCAN, r²SCAN+SOC) used 12 vCPU-minutes.", "A calculation may also rest on runs that weren't added for it."]}}